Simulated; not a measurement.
{"formula": "NaBO2", "space_group": "R-3c", "property": "large polarons", "method": {"name": "r²SCAN, by Fröhlich's model and Feynman's solution of it, from the band masses, the Born charges and the vibrations at Γ", "program": "dft", "known_error": "In our tests on six simple semiconductors and halides, the electrons' coupling lay within 20% of the value that follows from measurements in five (listed by Devreese, arXiv:cond-mat/0004497) and was half of it in CuCl (whose measured phonon we took from memory), and holes, edges of d or f bands and compounds of Pb, Bi or Po weren't tested."}, "notes": ["Masses are in electron masses, at the polar phonons' energy from each band edge, and α is the Fröhlich coupling. The model leaves out short-range forces, which can trap a carrier whatever its α.", "The remaining notes are on the crystal's structure and ground state.", "The gap in r²SCAN is typically 20 to 30% too narrow, by our tests."], "caution": "Some of these results are doubtful; see the notes after them.", "structure": {"cell": {"a": 11.861, "c": 6.346}, "sites": [["Na", "18e", 0.4376, 0, 0.25], ["B", "18e", 0.1213, 0, 0.25], ["O", "18e", 0.2315, 0, 0.25], ["O", "18e", 0.8834, 0, 0.25]], "relaxed_in": "r²SCAN", "starting_structure": "a calculated one from the Materials Project"}, "values": {"electron_frohlich_coupling": 3.69, "electron_polaron_binding_meV": 191, "electron_polaron_mass_m_e": 1.3, "hole_frohlich_coupling": 7.03, "hole_polaron_binding_meV": null, "hole_polaron_mass_m_e": null, "mean_longitudinal_polar_phonon_meV": 49}, "ground_state": {"method": "r²SCAN", "program": "dft", "energy_above_hull_meV_per_atom": 0, "magnetic_order": "none"}, "notes_on_the_results": {"notes": ["ε∞ is 2.37 and ε₀ is 6.77, and 1/ε∞ − 1/ε₀, as a mean over directions, is 0.274. The longitudinal polar modes that screen most lie between 18 and 191 meV. One mean stands for them only roughly.", "Electrons, at Γ: the conductivity mass is 0.54, and α uses ⟨√m⟩² = 0.56. Summed over the polar modes, α is 3.69, and with a mean phonon of 49 meV the length √(ħ/2mω) is 11.8 Å. The polaron is bound by 191 meV, and its mass is 1.3.", "Holes, at Γ: the conductivity mass is 1.7, and α uses ⟨√m⟩² = 1.9. Summed over the polar modes, α is 7.03, and with a mean phonon of 47 meV the length √(ħ/2mω) is 6.5 Å. The polaron is bound by 385 meV, and its mass is 49. With the band's anisotropy, the coupling is taken to add to the polaron's mass as α = 7.89 would in a round band. By direction and band, the masses run from about 1.2 to 6.0 or more, so one mass stands for them only roughly. The polaron's binding and mass count as no value, since so strongly coupled a carrier may well trap itself and hop, which a large polaron's model doesn't describe."]}, "run_times": {"this_property": ["r²SCAN DFPT Γ-point phonons, permittivity and Born charges with their ground state (24 atoms, 54 k-points, further k-points of its own for the field's response): 36 s on 16 vCPUs (AMD EPYC).", "r²SCAN single point with band energies (24 atoms, 54 k-points, bands at 56 k-points): 10 s on 16 vCPUs (AMD EPYC).", "Together these used 12 vCPU-minutes."]}}